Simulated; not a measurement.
{"formula": "Sr3SnO", "space_group": "Pm-3m", "property": "point defect", "of": {"defect": "O on Sn's site"}, "method": {"name": "HSE06 supercell at one k-point, with the atoms held where r²SCAN+rVV10 left them after a search in PBEsol, and corrected for its size", "program": "VASP 6.6.1, with our DFT code for the band gap and the permittivities, and pydefect 0.10.1 for the correction", "known_error": "This sort of defect wasn't checked systematically, but donors' levels deeper than 0.1 eV were 0.3 eV from measured ones on average, and anion vacancies' 0.5 eV; those tests had no host whose gap r²SCAN closes."}, "notes": ["Only the nearest neighbours are listed, so longer bonds may be left out.", "The values leave out spin–orbit coupling."], "caution": "Some of these results are doubtful; see the notes after them.", "structure": {"cell": {"a": 5.121}, "sites": [["Sr", "3c", 0, 0.5, 0.5], ["Sn", "1a", 0, 0, 0], ["O", "1b", 0.5, 0.5, 0.5]], "relaxed_in": "r²SCAN+rVV10", "starting_structure": "a calculated one from the Materials Project"}, "values": {"host_band_gap_eV": 0.16, "stable_charges": [1, 0], "further_charges_may_be_stable": true, "transition_levels": [{"charges": "+1/0", "above_valence_band_eV": null, "below_conduction_band_eV": null}]}, "ground_state": {"method": "r²SCAN+rVV10", "program": "our DFT code", "energy_above_hull_meV_per_atom": 0, "magnetic_order": "none"}, "notes_on_the_results": {"notes": ["Charges from +2 to 0 were calculated, in a supercell of 50 atoms whose images lie 11.5 Å apart. There, at one mean-value k-point, away from Γ, VASP relaxed nine defect structures with PBEsol, and then, with r²SCAN+rVV10, the best at each charge that the defect held. A relaxation stops, often at its first step in the second functional, once it is predicted to gain under 4 meV more in the first or 8 meV in the second, and that gain is counted. One that runs out of steps may have up to 50 meV left. The size correction (after Kumagai and Oba) uses a static permittivity of 47, from our DFT code's perturbation theory with r²SCAN. That functional gives this crystal next to no gap, so the permittivity is a rough one, from a coarse k-mesh that avoids the points of high symmetry.", "VASP then ran HSE06 on three of the defect's structures and on the perfect cell, with the atoms held. Those are the states that were stable in r²SCAN or might become so, and the hybrid hasn't tested any other charge. The valence-band top is the perfect cell's highest level, moved by r²SCAN's step from its k-point to the true top, and the gap of 0.2 eV is HSE06's by our DFT code.", "As the Fermi level rises through the gap, the defect's charge goes from +1 to 0. (+1/0) isn't settled: at a charge of 0, a further electron may well be held like the one before it, but this method can't show by how much. It isn't known whether the defect can turn negative.", "Counting from the valence-band top, the study from r²SCAN+rVV10's energies, in the same gap, has (+1/0) not settled.", "At a charge of +1, with one unpaired electron and 42% of the atoms' spin on one O and two Sr, it has 4 Sr at 2.45 to 2.48 Å, where Sn had 12 Sr at 3.62 Å (of which 8 Sr are now 4.17 to 5.28 Å away), and lies 1.9 Å off the site.", "These further numbers aren't settled. By HSE06's own states, at +2, +1 and 0, (+1/0) lies 0.09 eV inside the conduction band.", "In r²SCAN+rVV10 the crystal's bands meet or nearly do, so its step to the valence-band top is rough.", "The remaining notes are on the crystal's structure and ground state.", "The ground state's bands, in r²SCAN+rVV10, touch or overlap only slightly, and that functional can close a real gap."]}, "run_times": {"this_property": ["Our DFT code, r²SCAN single point, 2 runs (5 atoms): 6 s (5×5×5 k-mesh) and 9 s (686 k-points) on 4 vCPUs (AMD EPYC).", "Our DFT code, r²SCAN single point with band energies, 4 runs (5 atoms): from 5 s (128 k-points, bands at 4 k-points) to 22 s (500 k-points, bands at 204 k-points) on 4 vCPUs (AMD EPYC), summing to 47 s.", "Our DFT code, HSE06 single point (5 atoms, 108 k-points): 8 s on 16 vCPUs (AMD EPYC).", "Our DFT code, HSE06 single point with band energies, 3 runs (5 atoms, 108 k-points, bands at 2 k-points): 16 to 23 s each on 16 vCPUs (AMD EPYC), summing to 59 s.", "Our DFT code, r²SCAN DFPT permittivity and Born charges with their ground state (5 atoms, 54 k-points): 31 s on 4 vCPUs (AMD EPYC).", "Our DFT code, r²SCAN DFPT Γ-point phonons with their ground state (5 atoms, 54 k-points): 1.8 min on 4 vCPUs (AMD EPYC).", "pydefect, finite-size charge corrections, 8 runs: 2 to 3 s each on 4 vCPUs, summing to 19 s.", "Its runs, timed or not, include those on the perfect crystal, and the semilocal search for the defect's structures."]}}